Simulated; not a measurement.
{"formula": "Cu2CdSiSe2S2", "space_group": "C2", "property": "Seebeck coefficient against doping and temperature", "of": {"carriers": "holes"}, "method": {"name": "Boltzmann equation at a constant relaxation time, on HSE06's bands with spin–orbit coupling, as our own script fitted them to its levels and r²SCAN's", "program": "The DFT code and BoltzTraP2 26.3.1"}, "notes": ["BoltzTraP2 interpolated the bands from 433 k-points that symmetry leaves distinct, and misses further points near the edges by about 3 meV.", "Each mass is that of one parabolic band with as many holes and the same conductivity or Seebeck coefficient.", "The values without an axis are for grains of all orientations side by side. In so low a symmetry the axes are the conductivity's principal ones, which are found anew at each doping and temperature.", "While one sign of carrier conducts, the coefficient depends on how the relaxation time changes with energy, and not on its length. The second set of values has scattering in proportion to the density of states, which in doped crystals missed measurements by more, nearly always falling short, and sometimes had the wrong sign.", "Doping only moves the Fermi level in the static crystal's bands, which is crude at 10²¹ per cm³. Phonon drag and polarons are left out, and whether the crystal can be so doped or so heated isn't calculated.", "The remaining notes are on the crystal's structure and ground state.", "r²SCAN puts Cu's and Ag's filled d levels too high, so such a compound's gap is typically 0.6 to 1.1 eV too narrow, and can close."], "caution": "Some of these results are doubtful; see the notes after them.", "values": {"net_doping_per_cm3": [1e+18, 1e+19, 1e+20, 1e+21], "seebeck_coefficient_microvolt_per_K": {"300 K": [488, 298, 152, 82], "600 K": [655, 458, 276, 144], "900 K": [746, 549, 356, 187]}, "seebeck_coefficient_with_scattering_by_density_of_states_microvolt_per_K": {"300 K": [385, 195, 58, 2], "600 K": [518, 322, 144, 35], "900 K": [608, 410, 220, 76]}, "seebeck_coefficient_by_axis_microvolt_per_K": {"best conducting": {"300 K": [464, 274, 130, 64], "600 K": [618, 422, 243, 122], "900 K": [714, 517, 326, 191]}, "second": {"300 K": [514, 323, 165, 89], "600 K": [672, 475, 290, 150], "900 K": [756, 558, 364, 172]}, "third": {"300 K": [573, 380, 210, 100], "600 K": [725, 527, 334, 166], "900 K": [790, 592, 395, 204]}}, "conductivity_over_relaxation_time_1e18_per_ohm_m_s": {"300 K": [0.049, 0.48, 4.0, 29], "600 K": [0.035, 0.35, 3.3, 27], "900 K": [0.028, 0.28, 2.7, 24]}, "conductivity_over_relaxation_time_by_axis_1e18_per_ohm_m_s": {"best conducting": {"300 K": [0.094, 0.89, 6.5, 34], "600 K": [0.052, 0.52, 4.6, 30], "900 K": [0.035, 0.35, 3.3, 27]}, "second": {"300 K": [0.042, 0.41, 4.0, 32], "600 K": [0.036, 0.35, 3.5, 30], "900 K": [0.03, 0.3, 2.9, 26]}, "third": {"300 K": [0.013, 0.14, 1.6, 22], "600 K": [0.018, 0.18, 1.9, 20], "900 K": [0.019, 0.19, 1.9, 19]}}, "fermi_level_below_the_valence_band_top_eV": {"300 K": [-0.08, -0.01, 0.07, 0.21], "600 K": [-0.24, -0.12, 0.01, 0.17], "900 K": [-0.44, -0.26, -0.08, 0.13]}, "conductivity_mass_in_electron_masses": {"300 K": [0.57, 0.59, 0.7, 0.97], "600 K": [0.8, 0.8, 0.85, 1.1], "900 K": [1.0, 1.0, 1.0, 1.2]}, "seebeck_mass_in_electron_masses": {"300 K": [0.96, 1.0, 1.3, 2.9], "600 K": [1.7, 1.8, 2.0, 2.9], "900 K": [2.4, 2.4, 2.5, 2.9]}, "highest_power_factor_over_relaxation_time_1e10_W_per_m_K2_s": {"300 K": 19, "600 K": 55, "900 K": 83}, "doping_at_that_power_factor_per_cm3": {"300 K": 1e+21, "600 K": 1e+21, "900 K": 1e+21}, "seebeck_coefficient_at_that_power_factor_microvolt_per_K": {"300 K": 82, "600 K": 144, "900 K": 187}, "with_a_coefficient_of_at_least_100_microvolt_per_K": {"highest_power_factor_over_relaxation_time_1e10_W_per_m_K2_s": {"300 K": 13}, "doping_at_that_power_factor_per_cm3": {"300 K": 4e+20}, "seebeck_coefficient_at_that_power_factor_microvolt_per_K": {"300 K": 100}}, "gap_of_these_bands_eV": 1.85}, "structure": {"cell": {"a": 11.878, "b": 5.59, "c": 5.598, "beta": 117.18}, "sites": [["Cu", "4c", 0.2504, 0, 0.2791], ["Cd", "2a", 0, 0.4972, 0], ["Si", "2b", 0, 0.018, 0.5], ["Se", "4c", 0.1342, 0.7866, 0.8546], ["S", "4c", 0.1269, 0.2277, 0.4059]], "relaxed_in": "r²SCAN", "starting_structure": "a calculated one from the Open Quantum Materials Database"}, "ground_state": {"method": "r²SCAN", "program": "dft", "energy_above_hull_meV_per_atom": 12, "magnetic_order": "none"}, "notes_on_the_results": {"notes": ["The bands are r²SCAN's, corrected by a fit to HSE06's own levels at 41 k-points. Near the edges the fit misses a point that is left out of it by about 7 meV, on average.", "The bands have a gap of 1.85 eV, against a gap of 1.06 eV in r²SCAN with spin–orbit coupling.", "Within 0.3 eV of their top, the valence bands have maxima at Γ (one valley), at Γ (one valley, 0.07 eV lower), at Γ (one valley, 0.15 eV lower) and at the zone-boundary point k = (0.5, 0.5, −0.5) (2 valleys, 0.20 eV lower). Here k is in the reciprocal axes of the conventional cell. Valleys with a barrier of under 15 meV between them count as one.", "The highest power factor is sought among the dopings of 10¹⁷ to 10²¹ per cm³ that give the coefficient the carriers' own sign, and leave the Fermi level within 0.5 eV of the gap. At 300, 600 and 900 K it is still rising at one of those limits. At 300 K its coefficient is under 100 μV/K in size, so the carriers' own conduction of heat would leave a poor thermoelectric."], "on_the_method": {"known_error": "In our only tests with gaps over 1 eV in r²SCAN, on three oxides and TiCoSb, whose gaps reach 2.2 eV, it fell short of all 14 measured coefficients, typically by a third."}}, "run_times": {"this_property": ["r²SCAN+SOC single point with band energies, 9 runs (8 atoms, 60 k-points): from 11 s (bands at 5 k-points) to 39 s (bands at 111 k-points) on 16 vCPUs (AMD EPYC), summing to 3.9 min.", "Gaussian-process model of a hybrid's correction to the bands, 3 runs: 2 to 3 s each on 4 vCPUs (AMD EPYC), summing to 7 s.", "HSE06+SOC single point with band energies, 2 runs (8 atoms, 3×3×3 k-mesh, light settings): 2.4 min (bands at 13 k-points) and 2.7 min (bands at 18 k-points) on 16 vCPUs (AMD EPYC).", "BoltzTraP2, band interpolation and Boltzmann transport (8 atoms, 12 bands, 433 irreducible k-points): 28 s on 4 vCPUs (AMD EPYC).", "BoltzTraP2, band interpolation and search for valleys (8 atoms, 12 bands, 433 irreducible k-points): 24 s on 4 vCPUs (AMD EPYC).", "Together these used 2.5 vCPU-hours."]}}